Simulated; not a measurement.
{"fragment": "BH2I", "formula": "BH2I", "face": "Cu(111)", "about": "Part of a network of reactions for the thermal atomic layer deposition of Cu on itself. The slab was cut from the crystal at rev-vdW-DF2's lattice (a = 3.608 Å), and is 6.2 Å thick, with its lowest 50% of atoms held. In rev-vdW-DF2's tests of this slab with Cl, CO and an adatom, a finer k-mesh than the energies' moved an energy of adsorption by up to 0.02 eV (1.4%), a wider cell (where the site was the same) by 0.03 eV (2.2%), and more held layers by 0.04 eV (3.0%), where the percentages are of those energies' mean size.", "method": "Plane-wave PAW DFT. rev-vdW-DF2 made the structures and vibrations, from starts that learned potentials proposed, and r²SCAN+rVV10, optB88-vdW and RPBE are single points on those structures. optB88-vdW is close kin to rev-vdW-DF2, so their agreement shows little, and RPBE has no dispersion, so it binds large fragments too weakly. A star marks what is adsorbed. Each fragment is alone in its cell on a clean face, where a film that grows is crowded and rough. Energies are electronic, with no zero-point energy unless they say so. The slab is Cu64, with its lowest 32 atoms held, in a cell of 0.90 nm² by 25 Å, with a dipole correction. Its k-mesh is 2×2 shifted for structures and 4×4 shifted for energies, which are extrapolated from a Gaussian smearing of 0.2 eV. Each energy had a search for lower electronic states. rev-vdW-DF2's also tested for a magnet, and the other methods have spin only where it found one. Free molecules and solids were relaxed in rev-vdW-DF2 too, in cells and meshes of their own, and each method has one cutoff for them and the slab. Atoms count as bonded within 1.22 times the sum of their covalent radii plus 0.1 Å, and hollows of different stacking aren't told apart. Wavenumbers are with the slab held still, so by the reduced mass the stretch of a bond to one of its atoms is too low, by up to about half where that atom is much the lighter.", "search": "The learned potential PET-MAD relaxed 40 starts, which were made by docking it at random sites. It then tried 16 changes to the lowest. Another learned potential relaxed 96 more starts. DFT relaxed 4 of the proposed structures.", "known_errors": ["Against 9 binding energies of H, O and small molecules on Ru, Rh and Ir, derived from measurements, the mean absolute error was 0.33 eV (29% of the mean size) in rev-vdW-DF2, 0.49 (43%) in r²SCAN+rVV10, 0.33 (29%) in optB88-vdW and 0.29 (25%) in RPBE. In rev-vdW-DF2, all of them were too strong. RPBE's error is mostly that of NH₃ and two alkanes, which it binds too weakly or not at all. In rev-vdW-DF2, 7 differences between them of over 0.2 eV (0.61 on average) were 25% off, and 100% had the right sign. So rev-vdW-DF2 missed our pass mark (0.2 eV and 25%, with differences under 50% off and 85% right in sign). Trends between faces are barely tested. No measured case had a halogen, a precursor or a large ligand, or was on Mo or a compound.", "A random 75 early fragments were searched again, about three times as hard and from another seed. In rev-vdW-DF2 that found a state over 0.1 eV lower (3% of a mean formation energy) in 6 of them, by at most 0.8 eV. The larger ones among them had had about 50 to 65 starts on PET-MAD, where later ones have 112."], "first_starts_that_became_something_else_on_PET-MAD": {"BH2* + I*": 39}, "outcome": "No minimum was found in which it stays whole. In rev-vdW-DF2 the lowest of its starts relaxed to BH2* + I*.", "run_times": ["a search for a fragment's poses with the learned potential PET-MAD (68 atoms): 194 s on 16 vCPUs (AMD EPYC).", "relaxations with a learned potential, and not DFT (68 atoms): 8 s on one shared H100.", "rev-vdW-DF2 relaxation of a slab, 5 runs (64 to 68 atoms): 33 to 286 s each on 16 vCPUs (AMD EPYC, Intel Xeon).", "rev-vdW-DF2 single point on a slab, with a search for lower electronic states, 2 runs (64 atoms): 22 to 346 s each on 16 vCPUs (AMD EPYC).", "r²SCAN+rVV10 single point on a slab, with a search for lower electronic states (64 atoms): 210 s on 16 vCPUs (AMD EPYC).", "optB88-vdW single point on a slab, with a search for lower electronic states (64 atoms): 73 s on 16 vCPUs (Intel Xeon).", "RPBE single point on a slab, with a search for lower electronic states (64 atoms): 50 s on 16 vCPUs (AMD EPYC)."]}